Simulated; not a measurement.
{"material": "amorphous Sb₃₁Se₆₉", "nominal_atomic_percent": {"Sb": 31.0, "Se": 69.0}, "how_its_cells_were_made": "A learned potential (a NEP) made 4 melts of about 100 atoms. Molecular dynamics on the forces of r²SCAN+rVV10, by our DFT code at Γ and a low cutoff, cooled them from 1200 to 300 K at 14 K/ps, under 0.3 GPa. The same functional and build, without spin, then relaxed each glass's atoms and volume at 0 K. The load was chosen to bring six trial glasses near their measured densities when a learned potential cooled them. So fast a quench leaves more disorder than a real glass has, and keeps some of its melt's bonds. The composition may really crystallise or unmix.", "cell": "Number 4 of 4. One cell's values scatter about the glass's.", "atoms_in_the_cell": {"Sb": 32, "Se": 71}, "structure": {"method": "A quench on DFT's forces, last relaxed in r²SCAN+rVV10 by our DFT code.", "cubic_cell_side_angstrom": 14.707, "positions_angstrom": {"Sb": [[1.69, 0.03, 4.36], [12.53, 0.52, 3.07], [4.18, 13.86, 0.93], [11.74, 6.75, 7.39], [6.36, 3.56, 13.66], [5.43, 11.78, 9.02], [8.29, 0.67, 11.59], [0.3, 3.96, 6.98], [5.95, 10.57, 1.35], [7.07, 14.36, 5.01], [2.19, 12.14, 12.9], [14.14, 11.62, 5.35], [1.13, 8.61, 7.38], [10.66, 8.79, 3.48], [8.67, 6.22, 0.93], [13.13, 12.62, 14.56], [12.37, 12.51, 8.69], [10.89, 0.18, 6.28], [6.0, 6.36, 10.03], [5.56, 4.35, 2.84], [9.22, 10.82, 9.46], [3.13, 5.96, 13.87], [9.1, 8.36, 12.37], [11.68, 4.33, 1.84], [10.04, 4.39, 11.28], [4.03, 7.28, 4.55], [14.45, 9.79, 2.41], [0.31, 2.6, 0.54], [13.89, 6.66, 14.51], [8.79, 2.87, 4.15], [7.94, 7.01, 6.34], [3.39, 11.63, 5.81]], "Se": [[13.02, 7.74, 3.15], [14.17, 1.35, 9.62], [3.37, 1.58, 5.75], [10.62, 12.53, 11.04], [10.45, 8.75, 6.1], [1.5, 0.57, 8.71], [7.23, 6.6, 12.33], [0.35, 3.08, 12.72], [11.33, 2.91, 4.41], [12.6, 10.19, 0.64], [8.3, 0.62, 2.91], [10.9, 14.7, 8.85], [14.51, 1.85, 4.15], [0.79, 5.83, 12.58], [0.05, 0.6, 12.96], [9.08, 3.63, 1.19], [5.25, 1.48, 4.37], [6.12, 6.49, 1.32], [2.35, 0.04, 12.84], [6.9, 9.04, 3.31], [2.24, 10.89, 8.01], [13.52, 9.73, 7.06], [12.46, 7.12, 10.99], [14.29, 12.58, 10.47], [3.55, 8.6, 1.93], [0.01, 5.01, 1.65], [5.19, 13.62, 10.9], [12.99, 2.57, 7.94], [1.27, 5.01, 9.15], [9.63, 6.34, 3.35], [13.59, 10.41, 11.0], [13.8, 13.74, 6.75], [7.53, 8.14, 8.68], [4.61, 3.02, 0.81], [4.8, 12.09, 12.64], [1.82, 8.66, 4.88], [8.63, 10.73, 1.22], [7.8, 12.64, 8.32], [12.38, 4.92, 10.03], [1.47, 8.56, 0.83], [9.76, 5.17, 6.78], [4.23, 6.38, 7.14], [7.64, 10.31, 11.46], [10.23, 12.29, 5.9], [6.05, 5.04, 6.47], [3.93, 8.26, 12.85], [11.64, 10.85, 12.37], [14.28, 13.46, 2.04], [4.47, 13.5, 7.3], [8.44, 1.33, 6.56], [5.25, 9.89, 6.41], [3.03, 1.88, 9.93], [11.76, 11.85, 4.17], [12.39, 1.95, 0.77], [6.97, 2.65, 10.55], [2.68, 0.83, 2.17], [10.46, 1.99, 12.18], [9.25, 12.1, 14.08], [5.34, 12.55, 2.94], [3.27, 3.83, 8.65], [3.19, 4.99, 3.64], [11.72, 5.31, 14.02], [3.96, 7.95, 10.54], [4.34, 4.44, 12.12], [2.56, 11.83, 0.72], [10.73, 13.71, 0.23], [8.56, 3.76, 9.18], [10.29, 7.7, 10.11], [6.64, 0.97, 13.58], [7.14, 10.5, 5.15], [13.65, 5.83, 5.82]]}}, "density": {"method": "The volume that r²SCAN+rVV10 gave in our DFT code, after its own quench.", "known_error": "It wasn't checked against measurements of glasses with Sb or Te.", "g_per_cm3": 4.96}, "thermal_conductivity": {"method": "Calculated by the harmonic theory of Allen and Feldman, in r²SCAN+rVV10 without spin, by our plane-wave PAW DFT code. That relaxed the cell's atoms again at its volume, to 0.003 eV/Å, and found its force constants by perturbation theory, at 300 eV and Γ. They were interpolated to 4×4×4 wavevectors, with the long-ranged forces of the Born charges. A mode's diffusivity sums its couplings to the others by the heat flux, and we gave that sum's delta function a Gaussian's standard deviation of 0.32 meV, which is four spacings of the lower half of the modes. The modes have Bose–Einstein statistics, and the structure is frozen at every temperature. Anharmonicity, the long free paths of sound waves, any electrons' heat and a film's interfaces are left out.", "known_error": "It usually reads low, and it failed its check on changes. For about 35 chalcogenide glasses and films at room temperature, it gave a median of about 0.75 of the measured value, and 0.6 to 1.15 for eight in ten. Most bulk selenides read about 0.7, as did Ge₂Sb₂Te₅, the best-measured film, while one laboratory's films and two Te-rich glasses mostly read high. It followed the changes among bulk Ge–Ga–Se glasses, but among like tellurides it did worse than assuming none. Other temperatures are unchecked, and many such glasses soften or crystallise below 600 K. Those checks were on cells that learned potentials had cooled, and none has tested cells that DFT cooled.", "at_300_k_w_per_m_k": 0.139, "along_x_y_and_z_at_300_k_w_per_m_k": [0.152, 0.13, 0.135], "by_temperature_w_per_m_k": {"100 K": 0.126, "150 K": 0.133, "200 K": 0.137, "250 K": 0.138, "300 K": 0.139, "400 K": 0.14, "500 K": 0.14, "600 K": 0.14}}, "dielectric_response": {"method": "Perturbation theory in r²SCAN+rVV10 by our DFT code, on one shifted k-point, with the ions' part from the harmonic modes at Γ. One soft mode can dominate that part in a cell.", "known_error": "These weren't checked against measurements, and defect levels in a quenched cell's gap can inflate them. In 99 chalcogenide cells the electronic constant was a median 6% above that of a method in VASP, and the static one 9%.", "electronic_dielectric_constant": 9.49, "static_dielectric_constant": 18.9, "mean_born_charges_e": {"Sb": 2.86, "Se": -1.29}}, "run_times": ["r²SCAN+rVV10 relaxation, perturbation theory with a field and Allen–Feldman sums in our DFT code (103 atoms): 6,897 s on 16 vCPUs (Intel Xeon)."]}